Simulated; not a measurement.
{"formula": "Cr2O(PO4)", "space_group": "C2/c", "property": "electric field gradients and quadrupole couplings", "method": {"name": "r²SCAN+U (U = 1 eV on Cr)", "program": "dft", "known_error": "In our tests on 74 crystals, none a known magnet or with a U, 83 quadrupole couplings lay typically 10% from the measured ones, but small ones can be far off, and in four salts with nearly degenerate d orbitals Fe's Mössbauer splittings were mostly 1.6 to 3 times too large."}, "notes": ["The gradients are for atoms at rest. Vzz is the tensor's principal value of largest size. A coupling is the size of eQVzz/h, for the isotope's tabulated quadrupole moment Q (Stone, IAEA, INDC(NDS)-0833, 2021). A site's number counts its element's sites in the structure's order.", "The gradients are those of the magnetic state, whose order, uneven filling of the orbitals or slight distortion can give a site a gradient or an asymmetry that the structure's symmetry forbids. Where it makes a site's atoms differ, the largest is given. An NQR line leaves out the hyperfine field of that order, which would split it.", "The remaining notes are on the crystal's structure and ground state.", "In our tests on oxides, the gap in r²SCAN with a U missed measured ones by 0.5 eV on average, and was about as often too wide as too narrow.", "r²SCAN+U can choose the wrong magnetic order, or give one to a crystal that really has none."], "caution": "The crystal's structure or ground state is in some doubt; see the notes after the results.", "values": {"sites": {"Cr1": {"Vzz_1e21_V_per_m2": -2.49, "asymmetry": 0.71, "isotope": "53Cr", "quadrupole_coupling_size_MHz": 9.04, "highest_NQR_line_MHz": 4.89}, "Cr2": {"Vzz_1e21_V_per_m2": -3.54, "asymmetry": 0.3, "isotope": "53Cr", "quadrupole_coupling_size_MHz": 12.9, "highest_NQR_line_MHz": 6.52}, "P": {"Vzz_1e21_V_per_m2": 2.41, "asymmetry": 0.67}, "O1": {"Vzz_1e21_V_per_m2": 3.63, "asymmetry": 0.44, "Vzz_axis": "at 29° to its shortest bond (to Cr)", "isotope": "17O", "quadrupole_coupling_size_MHz": 2.25, "highest_NQR_line_MHz": 0.651}, "O2": {"Vzz_1e21_V_per_m2": 10.3, "asymmetry": 0.18, "Vzz_axis": "towards a neighbouring P", "isotope": "17O", "quadrupole_coupling_size_MHz": 6.4, "highest_NQR_line_MHz": 1.91}, "O3": {"Vzz_1e21_V_per_m2": 10.3, "asymmetry": 0.5, "Vzz_axis": "towards a neighbouring P", "isotope": "17O", "quadrupole_coupling_size_MHz": 6.35, "highest_NQR_line_MHz": 1.82}}}, "structure": {"cell": {"a": 7.382, "b": 8.049, "c": 6.98, "beta": 120.32}, "sites": [["Cr", "4a", 0, 0, 0], ["Cr", "4c", 0.25, 0.25, 0], ["P", "4e", 0, 0.4021, 0.25], ["O", "4e", 0, 0.8639, 0.25], ["O", "8f", 0.0472, 0.2906, 0.1046], ["O", "8f", 0.1902, 0.4807, 0.8785]], "relaxed_in": "r²SCAN+U (U = 1 eV on Cr)", "starting_structure": "a calculated one from the Materials Project"}, "ground_state": {"method": "r²SCAN+U", "program": "dft", "energy_above_hull_meV_per_atom": 40, "magnetic_order": "antiferromagnetic"}, "notes_on_the_results": {"notes": ["By Löwdin's projections, O1's p orbital along the axis of Vzz holds 1.63 electrons, and the two across it 1.73 each on average; O2's p orbital along the axis of Vzz holds 1.55 electrons, and the two across it 1.79 each on average; O3's p orbital along the axis of Vzz holds 1.55 electrons, and the two across it 1.79 each on average. These counts move charge from anions to cations, so they compare only between sites with like neighbours, and to about 0.03 electron. In our tests such counts followed large changes of a gradient, but not always those of about 10%.", "The remaining notes are on the crystal's structure and ground state.", "The electrons with a U may settle in several states, and this is the lowest that a search found in this cell."]}, "run_times": {"this_property": ["r²SCAN+U single point with electric field gradients (16 atoms, 200 k-points, spin-polarised): 32 s on 16 vCPUs (AMD EPYC).", "r²SCAN+U single point (16 atoms, 200 k-points, spin-polarised): 35 s on 16 vCPUs (AMD EPYC).", "Together these used 18 vCPU-minutes."]}}